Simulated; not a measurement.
{"material": "amorphous Zn₇₃Ga₁₃Mg₈W₆ oxide", "family": "amorphous oxide semiconductors", "design": {"base": "Zn", "second": "Ga", "second_percent": 13, "third": "W", "third_percent": 6, "fourth": "Mg", "fourth_percent": 8}, "nominal_atomic_percent": {"Ga": 5.95, "Mg": 3.66, "O": 54.23, "W": 2.75, "Zn": 33.41}, "method": "One cell of this glass, which learned potentials quenched from the melt and DFT then relaxed. One cell's values scatter about the glass's. Springs kept the hot anions from pairing. So fast a quench leaves more disorder than a real glass has, and the composition may really crystallise or unmix. VASP then calculated the cells in r²SCAN+rVV10 at one k-point, without spin. A cell counts as relaxed if no force is over 0.15 eV/Å. A learned potential proposes how the ions follow a strain or a field, and directions in which it slides are pinned. That can leave one cell's modulus a fifth too high. The moduli are Voigt's averages, an upper bound. Neighbours are counted within 1.32 times the cation's usual distance to its three nearest anions, and their means are over the cations. The mean bond length averages each kind of bond's median. The formation energy is from the elements' crystals and molecules, whose runs had their own cutoff and k-meshes, with no correction. The electrons' responses are plain r²SCAN's. The spectrum is of independent electrons on a finer mesh, with the empty bands raised by HSE06's shift. Tauc's line is fitted where α is 30,000 to 200,000 per cm, and no gap is given where it ends well below the cells' lowest transitions. The index is at 633 nm, from ε∞ in a finite field, with that spectrum's dispersion.", "check_against_measurements": {"summary": "Against measurements on dense films and bulk glasses of oxides and oxynitrides, this method's mean error, and its root-mean-square error in a change, were: density 1% low and 5% (45 cases); Young's modulus 18% low and 21% (29 cases); index 1% high and 3% (34 cases); dielectric constant κ 3% low and 37% (76 cases); Tauc gap 13% low and 23% (31 cases, and 1 with no value). Over amorphous materials of all sorts, they were 1% high and 2% for 50 bond lengths, and 1% high and 13% for 53 coordination numbers. No formation energy or thermal conductivity was compared.", "properties": {"density": {"bar": "met", "least_change_taken_as_resolved": "12%"}, "Young's modulus": {"bar": "missed, with an error in a change of 21% (23% among films), against a bar of 11% and 64% for predicting no change", "least_change_taken_as_resolved": "26%"}, "refractive index": {"bar": "missed, with an error in a change of 4.1% among films, against a bar of 3.5% and 19% for predicting no change", "least_change_taken_as_resolved": "7%"}, "dielectric constant κ": {"bar": "missed, with an error in a change of 37% (45% among films), against a bar of 15% and 90% for predicting no change", "least_change_taken_as_resolved": "57%"}, "mean bond length": {"bar": "missed, with an error in a change of 2.7% among films, against a bar of 2% and 22% for predicting no change", "least_change_taken_as_resolved": "4%"}, "mean coordination number": {"bar": "missed, with an error in a change of 13% (15% among films), against a bar of 10% and 69% for predicting no change", "least_change_taken_as_resolved": "17%"}}}, "atoms_in_the_cell": {"Ga": 6, "Mg": 4, "O": 56, "W": 3, "Zn": 34}, "density_g_per_cm3": 5.35, "youngs_modulus_gpa": 84.833, "mean_coordination": 4.404, "mean_bond_length_angstrom": 1.966, "formation_energy_ev_per_atom": -1.787, "bulk_modulus_gpa": 79.494, "shear_modulus_gpa": 32.082, "failures": [], "structure_from_the_learned_potential": {"cubic_cell_side_angstrom": 11.059, "positions_angstrom": {"Ga": [[8.457, 3.971, 8.371], [2.42, 6.687, 5.675], [9.372, 7.023, 9.864], [6.13, 10.305, 10.845], [2.693, 3.421, 6.296], [0.966, 8.427, 8.138]], "Mg": [[5.778, 6.228, 5.895], [2.561, 3.966, 9.675], [3.626, 9.671, 9.833], [5.879, 2.974, 6.275]], "O": [[6.425, 10.315, 6.335], [2.43, 8.188, 4.498], [7.66, 0.224, 10.541], [5.549, 9.713, 9.157], [10.906, 9.31, 3.801], [7.683, 9.863, 3.877], [3.216, 4.052, 7.92], [9.18, 2.204, 8.58], [7.024, 1.09, 2.138], [4.042, 6.952, 6.433], [8.138, 3.654, 2.763], [0.756, 9.975, 7.074], [4.282, 3.274, 10.459], [10.874, 3.191, 3.938], [8.413, 10.219, 8.183], [1.899, 8.721, 9.651], [0.915, 3.138, 10.074], [9.721, 5.651, 0.095], [3.255, 0.343, 8.867], [5.821, 8.106, 4.545], [3.756, 8.382, 0.408], [9.773, 8.494, 0.084], [6.767, 2.009, 4.773], [5.974, 1.739, 7.982], [4.483, 11.037, 0.281], [4.402, 10.495, 3.411], [7.183, 4.259, 9.659], [0.326, 6.533, 3.247], [10.225, 7.971, 8.491], [3.587, 10.558, 6.213], [9.854, 5.885, 5.345], [1.673, 0.437, 4.207], [6.626, 5.209, 4.429], [8.671, 7.094, 2.595], [2.068, 4.911, 5.289], [1.392, 2.124, 6.639], [10.628, 0.049, 10.633], [6.563, 5.299, 0.993], [3.417, 5.606, 1.187], [8.12, 3.545, 6.586], [1.677, 9.854, 1.613], [9.943, 0.735, 2.473], [4.367, 6.362, 9.791], [6.955, 7.597, 6.819], [1.786, 5.806, 9.893], [9.013, 8.71, 5.691], [6.575, 9.275, 1.223], [5.73, 4.721, 7.246], [5.154, 3.176, 2.553], [1.286, 7.324, 0.915], [9.717, 5.32, 8.581], [9.404, 2.731, 0.53], [9.9, 0.586, 5.627], [1.125, 7.084, 6.919], [7.577, 7.444, 9.862], [4.083, 2.498, 5.51]], "W": [[2.83, 6.818, 0.03], [7.143, 8.952, 5.5], [6.731, 2.568, 3.099]], "Zn": [[3.584, 10.011, 1.722], [10.451, 6.462, 1.628], [9.848, 10.075, 6.898], [0.361, 4.95, 4.351], [0.631, 11.036, 2.623], [9.291, 9.975, 9.858], [8.299, 4.875, 5.211], [8.902, 0.803, 0.833], [9.415, 10.662, 3.984], [2.082, 0.469, 7.348], [0.459, 1.752, 5.007], [5.47, 3.529, 8.834], [3.936, 1.449, 10.243], [10.321, 6.452, 7.087], [6.2, 10.371, 2.783], [4.912, 0.072, 7.593], [9.155, 1.976, 6.548], [10.04, 2.772, 2.347], [4.856, 4.289, 0.985], [8.202, 8.378, 1.258], [9.874, 7.582, 4.186], [7.048, 8.684, 8.451], [4.117, 9.116, 4.965], [0.619, 9.416, 0.022], [3.58, 0.853, 4.673], [8.181, 4.229, 0.343], [7.594, 0.945, 8.691], [1.349, 8.176, 2.811], [6.239, 6.144, 10.259], [7.141, 5.907, 2.743], [10.617, 1.878, 10.011], [0.013, 4.769, 10.01], [1.282, 9.76, 5.154], [4.13, 5.77, 7.953]]}}, "structure_relaxed_by_dft": {"cubic_cell_side_angstrom": 10.912, "positions_angstrom": {"Ga": [[7.898, 4.147, 8.041], [2.519, 6.64, 5.557], [9.16, 6.962, 9.7], [6.039, 10.132, 10.73], [2.724, 3.414, 6.291], [0.976, 8.267, 7.995]], "Mg": [[5.94, 5.872, 5.71], [2.482, 3.997, 9.543], [3.529, 9.611, 9.822], [5.951, 2.849, 6.208]], "O": [[5.88, 9.589, 6.003], [2.573, 8.169, 4.431], [7.584, 0.174, 10.384], [5.386, 9.604, 9.033], [10.862, 9.239, 3.754], [7.607, 9.796, 3.954], [3.423, 4.032, 7.882], [8.902, 2.334, 8.56], [6.884, 1.418, 2.064], [4.227, 6.766, 6.218], [8.115, 3.653, 2.79], [0.747, 9.856, 7.004], [4.073, 3.267, 10.467], [10.558, 3.247, 4.009], [8.143, 10.087, 7.943], [1.998, 8.479, 9.468], [0.857, 3.101, 9.771], [9.569, 5.561, 0.028], [3.079, 0.412, 8.913], [6.406, 7.282, 4.208], [3.726, 8.265, 0.472], [9.608, 8.45, 0.04], [6.524, 1.749, 4.646], [5.824, 1.695, 7.885], [4.435, 10.903, 0.373], [4.439, 10.387, 3.483], [6.933, 4.192, 9.667], [0.508, 6.449, 3.145], [10.067, 7.906, 8.331], [3.339, 10.584, 6.222], [9.672, 5.774, 5.138], [1.692, 0.581, 4.078], [6.363, 4.512, 4.286], [8.679, 6.966, 2.499], [2.191, 4.847, 5.196], [1.299, 2.254, 6.653], [10.729, 10.863, 9.993], [6.364, 5.18, 1.18], [3.168, 5.55, 1.159], [8.075, 3.353, 6.304], [1.742, 9.827, 1.516], [9.796, 0.715, 2.36], [4.283, 6.304, 9.678], [7.01, 7.309, 6.767], [1.645, 5.781, 9.666], [9.007, 8.474, 5.625], [6.514, 9.265, 1.352], [6.032, 4.615, 7.264], [4.753, 2.99, 2.621], [1.167, 7.365, 0.826], [9.313, 5.362, 8.348], [9.329, 2.71, 0.499], [9.845, 0.605, 5.587], [1.11, 6.975, 6.707], [7.359, 7.409, 9.828], [4.109, 2.518, 5.518]], "W": [[2.711, 6.781, 10.859], [7.158, 8.513, 5.308], [6.432, 2.818, 3.242]], "Zn": [[3.648, 9.817, 1.829], [10.414, 6.361, 1.522], [9.713, 9.917, 6.832], [0.489, 4.951, 4.328], [0.66, 0.045, 2.519], [9.132, 9.886, 9.64], [8.727, 4.176, 4.693], [8.457, 0.997, 0.944], [9.349, 10.577, 3.948], [1.854, 0.569, 7.456], [0.482, 1.79, 4.963], [5.248, 3.37, 8.843], [3.685, 1.463, 10.362], [9.995, 6.488, 6.855], [6.236, 10.569, 2.818], [4.679, 0.125, 7.582], [9.287, 1.933, 6.741], [9.901, 2.737, 2.322], [4.606, 4.245, 1.162], [8.095, 8.291, 1.252], [9.881, 7.474, 4.039], [6.826, 8.53, 8.291], [4.141, 9.163, 5.098], [0.621, 9.306, 10.885], [3.583, 0.947, 4.591], [8.048, 4.175, 0.385], [7.462, 0.97, 8.579], [1.453, 8.143, 2.74], [6.119, 6.022, 10.304], [7.085, 5.893, 2.834], [10.413, 1.821, 9.885], [10.739, 4.646, 9.614], [1.375, 9.757, 5.116], [4.321, 5.78, 7.849]]}}, "run_times": ["melt and quench on the learned potential PET-MAD-S 1.6 (with VASP's single points, to correct its pressure), 6 runs (97 to 103 atoms): 2,082 to 6,724 s each on 16 vCPUs (AMD EPYC, Intel Xeon).", "r²SCAN+rVV10 relaxation in VASP, 6 runs (97 to 103 atoms): 782 to 2,458 s each on 16 vCPUs (AMD EPYC, Intel Xeon).", "r²SCAN response to a field in VASP, 4 runs (97 to 103 atoms): 2,026 to 5,129 s each on 16 vCPUs (AMD EPYC, Intel Xeon).", "r²SCAN+rVV10 force constants in VASP, 4 runs (97 to 103 atoms): 1,157 to 1,601 s each on 16 vCPUs (AMD EPYC, Intel Xeon).", "r²SCAN+rVV10 elastic constants in VASP, 6 runs (97 to 103 atoms): 1,834 to 3,384 s each on 16 vCPUs (AMD EPYC, Intel Xeon).", "HSE06 levels in VASP, 4 runs (97 to 103 atoms): 337 to 474 s each on 16 vCPUs (AMD EPYC).", "r²SCAN optical spectrum in VASP, 4 runs (97 to 103 atoms): 1,301 to 2,092 s each on 16 vCPUs (AMD EPYC, Intel Xeon)."]}